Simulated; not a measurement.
{"formula": "Y4Zr3O12", "space_group": "P-1", "property": "point defect", "of": {"defect": "Hf on Y's site", "site": ["Y", "2i", 0.3871, 0.6996, 0.8659]}, "method": {"name": "HSE06 supercell at one k-point, with the atoms held where r²SCAN left them after a search in PBEsol, and corrected for its size", "program": "VASP 6.6.1, with our DFT code for the band gap and the permittivities, and pydefect 0.10.1 for the correction", "known_error": "Twenty donors' levels were 0.13 eV from measured ones on average, but the eight deeper than 0.1 eV were 0.3 off and the worst 1.2."}, "notes": ["Where Hf has a partly filled d or f shell, its levels are less sure, since its structures and spins come from semilocal functionals, and a hybrid too can misplace such a shell.", "Only the nearest neighbours are listed, so longer bonds may be left out.", "The remaining notes are on the crystal's structure and ground state.", "The gap in r²SCAN is typically 20 to 30% too narrow, by our tests."], "caution": "Some of these results are doubtful; see the notes after them.", "structure": {"cell": {"a": 6.318, "b": 6.37, "c": 6.552, "alpha": 99.88, "beta": 98.48, "gamma": 99.61}, "sites": [["Y", "2i", 0.3027, 0.1345, 0.6097], ["Y", "2i", 0.3871, 0.6996, 0.8659], ["Zr", "1a", 0, 0, 0], ["Zr", "2i", 0.1518, 0.6025, 0.3301], ["O", "2i", 0.0224, 0.6788, 0.8823], ["O", "2i", 0.0787, 0.9126, 0.3046], ["O", "2i", 0.1716, 0.4303, 0.5746], ["O", "2i", 0.3138, 0.0662, 0.9406], ["O", "2i", 0.4114, 0.8115, 0.5657], ["O", "2i", 0.4137, 0.5837, 0.1795]], "relaxed_in": "r²SCAN", "starting_structure": "a calculated one from the Materials Project"}, "values": {"host_band_gap_eV": 5.83, "stable_charges": null, "transition_levels": [{"charges": "+1/-1", "above_valence_band_eV": null, "below_conduction_band_eV": null}, {"charges": "-1/-2", "above_valence_band_eV": null, "below_conduction_band_eV": null}, {"charges": "-2/-3", "above_valence_band_eV": null, "below_conduction_band_eV": null}]}, "ground_state": {"method": "r²SCAN", "program": "our DFT code", "energy_above_hull_meV_per_atom": 0, "magnetic_order": "none"}, "notes_on_the_results": {"notes": ["Charges from +1 to −3 were calculated, in a supercell of 76 atoms whose images lie 9.7 Å apart. There, at one mean-value k-point, away from Γ, VASP relaxed 19 defect structures with PBEsol, and then, with r²SCAN, the best at each charge that the defect held. A relaxation stops, often at its first step in the second functional, once it is predicted to gain under 4 meV more in the first or 8 meV in the second, and that gain is counted. One that runs out of steps may have up to 50 meV left. The size correction (after Kumagai and Oba) uses a static permittivity of 17 to 22 by axis. Of two sites it is on the one that is lowest at a charge of +1, by 0.05 eV in PBEsol. Its other charges were started only there, and on another site its levels may differ.", "VASP then ran HSE06 on six of the defect's structures and on the perfect cell, with the atoms held. Those are the states that were stable in r²SCAN or might become so, with any other spin that lay lowest in PBEsol but that neither of the two could hold, and the hybrid hasn't tested any other charge. The valence-band top is the perfect cell's highest level, moved by r²SCAN's step from its k-point to the true top, and the gap of 5.8 eV is HSE06's by our DFT code.", "The study in r²SCAN has these doubts. At a charge of −1, but for the move of the conduction-band bottom to HSE06's, electrons are bound hardly more deeply than in the perfect crystal, if at all, and may lie on the host. So that charge isn't counted. Whether a charge more negative than +1 is stable isn't known, since that turns on an energy that this method can't give. The hybrid ran only on its structures, so a level beside a charge of −1 isn't settled here either.", "As the Fermi level rises through the gap, the defect's charge seems to go from +1 to −1, then −2, then −3. (+1/−1) isn't settled, and came out 5.15 eV above the valence-band top and 0.68 eV below the conduction-band bottom. It takes more than one electron at once (negative U), and there the charge 0 lies 0.17 eV higher. (−1/−2) isn't settled, and came out 5.41 eV above the valence-band top and 0.42 eV below the conduction-band bottom. (−2/−3) isn't settled, and came out 5.46 eV above the valence-band top and 0.37 eV below the conduction-band bottom.", "Counting from the valence-band top, the study from r²SCAN's energies, in the same gap, has (+1/−1) at 5.09 eV; (−1/−2) at 5.33 eV; (−2/−3) at 5.42 eV. Not all of that study's levels are settled.", "At a charge of +1, it has 7 O at 2.08 to 2.29 Å, where Y had 7 O at 2.22 to 2.44 Å. At a charge of −1, it has 7 O at 2.06 to 2.29 Å, where Y had 7 O at 2.22 to 2.44 Å. At a charge of −2, with one unpaired electron and 35% of the atoms' spin on one Zr, it has 7 O at 2.06 to 2.30 Å, where Y had 7 O at 2.22 to 2.44 Å. At a charge of −3, it has 7 O at 2.06 to 2.30 Å, where Y had 7 O at 2.22 to 2.44 Å.", "HSE06 often makes so wide a gap too narrow, by a few tenths of an eV or, in the widest, by over 2 eV, so levels may lie further from one edge or both than is given, and one just inside the true gap may be missed."]}, "run_times": {"this_property": ["Our DFT code, r²SCAN single point (19 atoms, 48 k-points): 14 s on 4 vCPUs (Intel Xeon).", "Our DFT code, HSE06 single point with band energies (19 atoms, 3×3×3 k-mesh, bands at 8 k-points): 1.9 min on 16 vCPUs (Intel Xeon).", "Our DFT code, r²SCAN single point with band energies (19 atoms, 100 k-points, bands at 4 k-points): 33 s on 4 vCPUs (Intel Xeon Platinum 8488C).", "Our DFT code, r²SCAN DFPT Γ-point phonons, permittivity and Born charges with their ground state (19 atoms, 48 k-points, further k-points of its own for the field's response): 32 s on 16 vCPUs (AMD EPYC).", "pydefect, finite-size charge corrections, 32 runs: 2 to 3 s each on 4 vCPUs (AMD EPYC), summing to 73 s.", "Its runs, timed or not, include those on the perfect crystal, and the semilocal search for the defect's structures."]}}